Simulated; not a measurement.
{"formula": "CaAgGe", "space_group": "Imm2", "property": "plasma frequency and Fermi velocity", "method": {"name": "r²SCAN", "program": "The DFT code and BoltzTraP2 26.3.1", "known_error": "In our tests on 28 metals, its plasma frequencies missed the measured ones by 13% in the median and were mostly too high, most of all in the magnets Fe and FeSn, at 1.7 and 2.6 times the measured."}, "notes": ["BoltzTraP2 interpolated the bands from 698 irreducible k-points. The sums over the Fermi surface are at 300 K, without spin–orbit coupling. The plasma frequency is Drude's, unscreened. All electrons are taken to have one mean free path λ, which isn't calculated. Correlations that make electrons heavier are left out."], "caution": "The crystal's structure or ground state is in some doubt; see the notes after the results.", "values": {"plasma_frequency_eV": 3.13, "rms_fermi_velocity_1e5_m_per_s": 5.16, "resistivity_times_mean_free_path_1e-16_ohm_m2": 29.8, "lowest_plasma_frequency_eV": 2.95, "highest_plasma_frequency_eV": 3.34, "resistivity_times_mean_free_path_along_best_axis_1e-16_ohm_m2": 21.3, "resistivity_times_mean_free_path_along_worst_axis_1e-16_ohm_m2": 40.7}, "structure": {"cell": {"a": 4.606, "b": 7.011, "c": 7.926}, "sites": [["Ca", "2a", 0, 0, 0], ["Ca", "2b", 0, 0.5, 0.0602], ["Ag", "4d", 0, 0.2212, 0.3661], ["Ge", "4d", 0, 0.3065, 0.6979]], "relaxed_in": "r²SCAN", "starting_structure": "a calculated one from the Open Quantum Materials Database"}, "ground_state": {"method": "r²SCAN", "program": "dft", "energy_above_hull_meV_per_atom": 8, "magnetic_order": "none"}, "notes_on_the_results": {"notes": ["The plasma frequency is 3.34 eV along b, 3.09 along a and 2.95 along c, with a root mean square of 3.13. On their own k-mesh, these sums have 0.30 states per eV and atom at the Fermi level.", "The resistivity times λ is 21.3 × 10⁻¹⁶ Ω m² along b, 34.1 along a and 40.7 along c, with a harmonic mean of 29.8.", "The remaining notes are on the crystal's structure and ground state.", "The crystal lies 8 meV per atom above another structure of this formula, one from the Materials Project in space group Pnma."]}, "run_times": {"this_property": ["r²SCAN single point with band energies (6 atoms, 360 k-points, bands at 106 k-points): 44 s on 4 vCPUs (Intel Xeon).", "r²SCAN single point with band energies, 4 runs (6 atoms, 360 k-points): from 18 s to 27 s (both of those: bands at 320 k-points) on 16 vCPUs (Intel Xeon), summing to 88 s.", "BoltzTraP2, band interpolation and Boltzmann transport, 3 runs (6 atoms, 4 bands): from 5 s (106 irreducible k-points) to 12 s (698 irreducible k-points) on 4 vCPUs, summing to 25 s.", "Together these used 28 vCPU-minutes."]}}